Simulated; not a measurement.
{"formula": "TeO2", "space_group": "Pbca", "property": "Seebeck coefficient against doping and temperature", "of": {"carriers": "electrons"}, "method": {"name": "Boltzmann equation at a constant relaxation time, on r²SCAN's bands with spin–orbit coupling and without rVV10", "program": "The DFT code and BoltzTraP2 26.3.1", "known_error": "In our only tests with gaps over 1 eV in r²SCAN, on three oxides and TiCoSb, whose gaps reach 2.2 eV, it fell short of all 14 measured coefficients, typically by a third. Our checks add no k-points between the lines that a note describes, so a value can occasionally be off by several times what they show, above all where many bands cross near an edge, as in a supercell."}, "notes": ["Each mass is that of one parabolic band with as many electrons and the same conductivity or Seebeck coefficient.", "The values without an axis are for grains of all orientations side by side.", "While one sign of carrier conducts, the coefficient depends on how the relaxation time changes with energy, and not on its length. The second set of values has scattering in proportion to the density of states, which in doped crystals missed measurements by more, nearly always falling short, and sometimes had the wrong sign.", "The highest power factor is sought among the dopings of 10¹⁷ to 10²¹ per cm³ that give the coefficient the carriers' own sign, and leave the Fermi level within 0.5 eV of the gap.", "Doping only moves the Fermi level in the static crystal's bands, which is crude at 10²¹ per cm³. Phonon drag and polarons are left out, and whether the crystal can be so doped or so heated isn't calculated.", "The remaining notes are on the crystal's structure and ground state.", "A real form can lie above another if it is made at high pressure or temperature. DFT can also misrank two forms, as r²SCAN puts rutile above anatase, and hcp Co above bcc.", "The gap in r²SCAN+rVV10 is typically 20 to 30% too narrow, by our tests."], "caution": "Some of these results are doubtful; see the notes after them.", "values": {"net_doping_per_cm3": [1e+18, 1e+19, 1e+20, 1e+21], "seebeck_coefficient_microvolt_per_K": {"300 K": [-424, -231, -77, null], "600 K": [-511, -315, -135, null], "900 K": [-563, -365, -178, null]}, "seebeck_coefficient_with_scattering_by_density_of_states_microvolt_per_K": {"300 K": [-382, -192, -51, null], "600 K": [-466, -270, -96, null], "900 K": [-513, -316, -130, null]}, "seebeck_coefficient_by_axis_microvolt_per_K": {"a": {"300 K": [-432, -239, -82, null], "600 K": [-521, -325, -144, null], "900 K": [-574, -377, -188, null]}, "b": {"300 K": [-422, -230, -76, null], "600 K": [-510, -314, -135, null], "900 K": [-563, -366, -179, null]}, "c": {"300 K": [-422, -230, -76, null], "600 K": [-508, -312, -130, null], "900 K": [-554, -356, -166, null]}}, "conductivity_over_relaxation_time_1e18_per_ohm_m_s": {"300 K": [0.054, 0.54, 5.2, null], "600 K": [0.052, 0.52, 5.0, null], "900 K": [0.05, 0.49, 4.8, null]}, "conductivity_over_relaxation_time_by_axis_1e18_per_ohm_m_s": {"a": {"300 K": [0.027, 0.27, 2.9, null], "600 K": [0.028, 0.28, 2.9, null], "900 K": [0.028, 0.28, 2.8, null]}, "b": {"300 K": [0.092, 0.91, 8.6, null], "600 K": [0.087, 0.87, 8.3, null], "900 K": [0.083, 0.83, 7.9, null]}, "c": {"300 K": [0.043, 0.43, 4.0, null], "600 K": [0.041, 0.41, 3.9, null], "900 K": [0.038, 0.38, 3.6, null]}}, "fermi_level_above_the_conduction_band_bottom_eV": {"300 K": [-0.06, 0.0, 0.13, null], "600 K": [-0.18, -0.06, 0.11, null], "900 K": [-0.32, -0.14, 0.08, null]}, "conductivity_mass_in_electron_masses": {"300 K": [0.52, 0.52, 0.54, null], "600 K": [0.54, 0.54, 0.56, null], "900 K": [0.57, 0.57, 0.59, null]}, "seebeck_mass_in_electron_masses": {"300 K": [0.58, 0.58, 0.57, null], "600 K": [0.57, 0.57, 0.57, null], "900 K": [0.57, 0.57, 0.57, null]}, "highest_power_factor_over_relaxation_time_1e10_W_per_m_K2_s": {"300 K": 3.5, "600 K": 9.2, "900 K": 15}, "doping_at_that_power_factor_per_cm3": {"300 K": 4e+19, "600 K": 9e+19, "900 K": 1e+20}, "seebeck_coefficient_at_that_power_factor_microvolt_per_K": {"300 K": -134, "600 K": -143, "900 K": -150}, "gap_of_these_bands_eV": 2.51}, "structure": {"cell": {"a": 5.359, "b": 5.61, "c": 12.159}, "sites": [["Te", "8c", 0.0205, 0.123, 0.1177], ["O", "8c", 0.139, 0.1697, 0.9715], ["O", "8c", 0.2137, 0.0808, 0.6666]], "relaxed_in": "r²SCAN+rVV10", "starting_structure": "a measured one from the Crystallography Open Database"}, "ground_state": {"method": "r²SCAN+rVV10", "program": "dft", "energy_above_hull_meV_per_atom": 7, "magnetic_order": "none"}, "notes_on_the_results": {"notes": ["The bands have a gap of 2.51 eV, against a gap of 2.59 eV without spin–orbit coupling.", "The sums count the calculated bands' states within 1.2 eV of the band edges, with BoltzTraP2's limit on the Fermi function's argument (fd._FD_XMAX) set to 60. For the second set, our script finds the mean squared velocity at each energy in bins of 0.005 meV, on up to eight randomly shifted k-meshes.", "BoltzTraP2 interpolated the bands from 597 k-points that symmetry leaves distinct, and misses further points near the edges by about 1 meV. The crystal's lattice planes lie up to 12.2 Å apart, so each k-point near a band edge was put on a line of 16 across the zone, at right angles to those planes. As a check, the sums were repeated with lines of half as many, and with a Fourier series that is smoother from one line to the next, each time with other random shifts. That changes the given tables of Seebeck coefficients and conductivities by 1% or less, with a coefficient's size taken as at least 86 μV/K and at most 500.", "A null Seebeck coefficient at one doping is where the Fermi level would lie over 0.5 eV beyond the gap, which wasn't calculated.", "The remaining notes are on the crystal's structure and ground state.", "The crystal lies 7 meV per atom above another structure of this formula, a measured one (COD 1530871) in space group P4_32_12, whose strongest bonds, judged by their lengths, form a three-dimensional network."]}, "run_times": {"this_property": ["r²SCAN single point, 2 runs (24 atoms): 9 s (24 k-points) and 24 s (100 k-points) on 4 vCPUs (AMD EPYC).", "r²SCAN single point with band energies (24 atoms, 24 k-points, bands at 70 k-points): 13 s on 16 vCPUs (AMD EPYC).", "r²SCAN single point with band energies (24 atoms, 24 k-points, bands at 12 k-points): 12 s on 4 vCPUs (AMD EPYC).", "r²SCAN+SOC single point with band energies, 6 runs (24 atoms, 24 k-points): from 31 s (bands at 27 k-points) to 2.5 min (bands at 152 k-points) on 16 vCPUs, summing to 9.3 min.", "BoltzTraP2, band interpolation and Boltzmann transport, 3 runs (24 atoms, 12 bands): from 10 s (318 irreducible k-points) to 16 s (597 irreducible k-points) on 4 vCPUs (AMD EPYC), summing to 40 s.", "Together these used 2.6 vCPU-hours."]}}